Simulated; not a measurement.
{"molecule": "ZrH(NHMe)3", "what": "The cross section and rate for the ionisation of hydridotris(methylamido)zirconium by electrons, with its polarisability, in the gas", "formula": "C3H13N3Zr", "ligands": {"NHMe": "methylamido"}, "about": "Each species is calculated as one molecule in vacuum, in its lowest form found. Molecules are chosen to fill series, and some have never been made.", "series": ["The ions of MH(NHMe)3, in the gas", "The ions of ZrHX3, in the gas", "The ions of ZrH₄₋ₙ(NHMe)ₙ, in the gas"], "method": {"structure": "The lowest form found of the neutral, a singlet, from starts that the learned potential OrbMol-v2 proposed. It was relaxed in ωB97X-D3(BJ), in PySCF.", "cross_section": "The binary-encounter-Bethe (BEB) model of Kim and Rudd (Phys. Rev. A 50, 3954), a formula with no fitted constant, on the binding and kinetic energies of Hartree–Fock orbitals from PySCF 2.15.1. Those are in def2-TZVP. The level with the largest share (54%) of the orbital that ωB97X-D3(BJ)'s ion lacks is moved to ωB97M-V's vertical ionisation energy, as is any that lies above that, and the others keep Hartree–Fock's energies, which are often too deep. The rates depend strongly on those levels, so they're rougher than the peak. It's the total over all the ions that a collision gives, but leaves out excitation followed by autoionisation. Orbitals of like energies are listed together. Atoms beyond Ne have that basis uncontracted, and SBKJC core potentials, after Huo and Kim (Chem. Phys. Lett. 319, 576). Ionisation from those cores is left out.", "on_G₀W₀'s_levels": "The same sum, on ωB97X-D3(BJ)'s orbitals in that basis, with their binding energies from PySCF's G₀W₀ (density-fitted, by analytic continuation), and with no level moved. Each estimates a band of the photoelectron spectrum, without spin–orbit coupling, though beyond about 20 eV a real band often breaks up into satellites. Levels that DFT puts deeper than 40 eV only keep DFT's energies, and are marked so. A level's make-up is Löwdin's, in the free atoms' orbitals.", "dipole_and_polarisability": "ωB97M-V without its VV10 term, in PySCF, with all electrons in x2c-TZVPPall and diffuse functions. The polarisability is the electronic part alone, from the dipole in small static fields."}, "checks_against_measurements": ["On 1 measured peak cross section of a transition metal's compound, BEB on Hartree–Fock's levels is off by 0.30 Å² (2.0%), but that is too few to judge. BEB on G₀W₀'s levels is off by 9.7%.", "The rates, and the cross sections away from the peak, aren't checked.", "On 23 measured first photoelectron bands of transition metals' compounds (mostly closed shells), G₀W₀ is off by a mean of 0.25 eV (2.6%) and at most 0.7 eV, which passes the limit of 5% that was set beforehand. Their deeper levels aren't checked.", "On 16 measured polarisabilities (of hydrides, halides, three metallocenes and OsO4), ωB97M-V is off by a mean of 0.31 Å³ (3.6%), which passes the limit of 6% that was set beforehand, as do its trends. It had no case like this one, so this counts as unchecked."], "vertical_ionisation_energy_eV": {"ωB97M-V": 8.64, "PBE0-D3(BJ)": 8.09, "r²SCAN-D4": 7.74, "B2GP-PLYP-D3(BJ)": 8.62, "CCSD(T)": 8.7}, "Hartree–Fock_orbitals_[binding_eV,kinetic_eV,electrons]": [[9.8, 34.7, 2], [9.9, 39.0, 4, "moved to the ionisation energy"], [10.4, 20.3, 2], [12.6, 40.0, 2], [13.0, 40.9, 4], [15.0, 35.1, 4], [15.4, 34.8, 2], [15.9, 26.7, 6], [17.4, 32.7, 6], [24.0, 38.8, 6], [30.8, 47.8, 6], [41.0, 40.4, 6], [68.2, 27.7, 2], [306.3, 436.0, 6], [422.3, 601.9, 6]], "BEB_cross_section_Å²": {"10 eV": 0.485, "12 eV": 1.68, "15 eV": 3.75, "20 eV": 8.11, "30 eV": 14.4, "50 eV": 19.6, "70 eV": 20.7, "100 eV": 20.2, "200 eV": 16.1, "500 eV": 9.45, "1000 eV": 5.73}, "its_peak": {"eV": 74, "Å²": 20.7}, "BEB_rate_coefficient_for_Maxwellian_electrons_m³_per_s": {"kT = 2 eV": {"value": 8.2e-16, "with_the_methods'_highest_and_lowest_ionisation_energies": [8e-16, 1.3e-15]}, "kT = 3 eV": {"value": 5.5e-15, "with_the_methods'_highest_and_lowest_ionisation_energies": [5.4e-15, 7.2e-15]}, "kT = 5 eV": {"value": 3.1e-14, "with_the_methods'_highest_and_lowest_ionisation_energies": [3.1e-14, 3.7e-14]}, "kT = 10 eV": {"value": 1.5e-13, "with_the_methods'_highest_and_lowest_ionisation_energies": [1.5e-13, 1.6e-13]}}, "on_G₀W₀'s_levels": {"G₀W₀_levels_[binding_eV,kinetic_eV,electrons,make-up]": [[8.8, 35.6, 2, "68% N 2p, 25% H 1s"], [9.0, 40.0, 4, "71% N 2p"], [9.4, 21.1, 2, "51% H 1s, 28% Zr 4d"], [11.6, 42.4, 6, "48% N 2p"], [14.0, 35.4, 4, "41% C 2p, 28% N 2p"], [14.3, 35.2, 2, "37% C 2p, 35% N 2p"], [14.8, 27.1, 6, "54% C 2p, 29% H 1s"], [16.0, 33.4, 6, "37% N 2p, 32% C 2p"], [21.3, 39.9, 6, "35% H 1s, 28% C 2s"], [26.4, 48.4, 6, "45% N 2s, 21% C 2s"], [36.0, 40.3, 6, "94% Zr 4p"], [59.8, 27.8, 2, "95% Zr 4s", "DFT's"], [280.2, 435.6, 6, "99% C 1s", "DFT's"], [391.3, 601.4, 6, "100% N 1s", "DFT's"]], "BEB_cross_section_Å²": {"10 eV": 0.631, "12 eV": 2.06, "15 eV": 4.68, "20 eV": 9.81, "30 eV": 16.7, "50 eV": 22.2, "70 eV": 23.3, "100 eV": 22.5, "200 eV": 17.8, "500 eV": 10.4, "1000 eV": 6.27}, "its_peak": {"eV": 72, "Å²": 23.3}, "BEB_rate_coefficient_for_Maxwellian_electrons_m³_per_s": {"kT = 2 eV": 1e-15, "kT = 3 eV": 6.8e-15, "kT = 5 eV": 3.8e-14, "kT = 10 eV": 1.8e-13}, "agreement": "Its first level, at 8.78 eV, is 2% above ωB97M-V's vertical ionisation energy. Its peak is 12% above that on Hartree–Fock's levels, and its rate at kT = 3 eV is 23% above theirs."}, "in_ωB97M-V": {"dipole_moment_D": 2.46, "mean_polarisability_Å³": 16.8}, "atoms_in_ωB97X-D3(BJ)_Å": "Zr 0.000 0.000 0.000; H -0.753 -0.974 -1.437; C 2.779 -0.591 -0.705; N 1.807 -0.847 0.352; H 3.658 -0.020 -0.354; H 2.307 0.015 -1.504; H 3.136 -1.514 -1.193; H 2.181 -1.422 1.094; C -1.308 -1.575 2.092; N -1.289 -0.221 1.548; H -0.607 -2.215 1.519; H -2.297 -2.057 2.009; H -0.984 -1.621 3.148; H -1.935 0.396 2.019; C -1.160 2.568 -0.788; N 0.137 1.916 -0.647; H -1.369 2.888 -1.823; H -1.279 3.442 -0.122; H -1.965 1.855 -0.521; H 0.905 2.517 -0.909", "run_times": ["ωB97X-D3(BJ) relaxations of a neutral species, with its vibrations, and its single points in four functionals and with spin–orbit coupling, and its ions at that structure, its Hartree–Fock orbitals and its dipole in small fields, in PySCF (20 atoms): 1,569 s on 8 vCPUs (AMD EPYC).", "ωB97X-D3(BJ) single points of a neutral and its cation, with the neutral's Hartree–Fock orbitals and G0W0 levels, in PySCF (20 atoms): 90 s on 8 vCPUs (AMD EPYC)."]}